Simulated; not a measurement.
{"what": "Modifying a surface, as before an etch: added HCl, on a rearranged form of amorphous SiO₂ with OH", "coverage": "8 HCl molecules in the cell, which is 5.5 per nm²", "series": "The coverage changes, through 1, 2, 4, 6 and 8 in the cell.", "method": "Plane-wave PAW DFT in our DFT code, with a smooth cutoff centred on 570 eV, a Γ-centred 2×2 mesh, a dipole correction, and Gaussian smearing of 0.02 eV, extrapolated to zero. Slabs and gases were relaxed in r²SCAN+rVV10. RPBE, rev-vdW-DF2 and HSE06 are single points on the r²SCAN+rVV10 structures and lattice, and of those only rev-vdW-DF2 has dispersion. The cell keeps the untreated lattice, so a modified layer can be strained. Energies have no zero-point, thermal or spin–orbit terms, and none is a barrier. Each slab's energy had a search for lower electronic states, spin-polarised ones included (a lighter one in HSE06). Each gas is the lowest of a few shapes, in each functional's own lowest spin, which needn't be the measured ground state.", "starting_surface": "H₁₂O₆₀Si₂₉, over 145.1 Å². The slab was cut from a glass that the learned potential PET-MAD-S 1.6 quenched from the melt, and that r²SCAN+rVV10 relaxed to zero stress. Its lower part is held, and the cut bonds there are capped with H or OH. That potential chose which silanols to condense, and annealed the top, and r²SCAN+rVV10 then chose among several forms. This is one patch of 1.5 nm² of one glass, whose sites differ from each other and from other patches'. It has strained small rings, and hollows about 5 Å deep. All that, and any count in its name, describes the surface as it was first made. A further search with nothing added, on learned potentials and then in DFT, found a rearranged form, which is the start here. Its energy against the first, in eV a cell, is -1.62 in r²SCAN+rVV10, -2.00 in RPBE and -1.62 in rev-vdW-DF2. Back bonds broken: 3 Si–O. New ones: 2 Si–O. Atoms other than H, N, O, S and halogens that lie over 1.2 Å from the first places that they best match: 4 Si (up to 2.2 Å). Its top, from which heights count, lies 0.6 Å above the first form's. A real surface needn't have this form.", "search": "Basin hopping with short anneals, on the learned potentials PET-MAD-XS and PET-MAD-S (1.6), which have no spin, tried 11,214 structures, with the added atoms on the surface, in its bonds and beneath it. From the lowest, 400 more were tried on another learned potential. The lowest from a search that began on the surface as it was first made was a start and a candidate too. The lowest structures with other added elements were also tried here, first on a learned potential. The surface's own atoms could move, but none was added or lost. A structure didn't count if a molecule had come off (but for a hydride that hydrogen bonds hold), if two like added atoms had bonded, if one lay among the held atoms, or if it stood over 6 Å above the starting top. DFT calculated 21 of them and relaxed 21, with PET-MAD-S choosing the optimiser's steps. The lowest in this cell needn't be the real surface's form, nor one that it can reach.", "known_errors": "This surface's values haven't been checked against measurements. On elemental metals, r²SCAN+rVV10 overbound 14 measured adatoms by a mean 12% of their bonds (0.41 eV), and RPBE erred by 5%. Against nine measured enthalpies of reactions among main-group gases, the bare electronic energies were off by a mean 2% (0.16 eV) in r²SCAN+rVV10, 8% in RPBE, 5% in rev-vdW-DF2 and 2% in HSE06. Against four of tungsten's fluorides, which also lack spin–orbit coupling, r²SCAN+rVV10 overbound by a mean 7% (0.9 eV). Removal energies haven't been checked against measurements, and aren't etch rates. They can jump by several eV between coverages, with how well the hole heals. Of about 1,600 whose remaining atoms another calculation also reached, a fifth were over 10% lower with the rest in its lowest known form. RPBE's removal energies can be far below the others'. In one test each on Si, TiN and HfO₂, relaxing the slabs in RPBE at its own volume raised them by 1, 5 and 19% (up to 0.65 eV), which closed under a fifth of that difference. A second search, twice as hard and from another seed, ended over 0.05 eV a cell above or below the first in 3 of 78 plain overlayers, and in 33 of 76 rebuilt layers. Those 33 differed by a median 3% of the mean reaction energy (0.04 eV), and four by over 10%. On the same structures and one k-point, VASP differed from our DFT code by a mean 0.7% in both 173 reaction energies (0.01 eV) and 100 removal energies (0.03 eV). Lower structures can still have been missed. A rebuilt layer's shift of levels depends on the structure that its search ended in, which all the methods share. In 76 such layers a second search moved it by a mean 22% (0.24 eV) in r²SCAN+rVV10, and by up to 2 eV, with a change of sign. It moved 78 plain overlayers' shifts by a mean 4%, and seven of those by 0.05 to 0.5 eV.", "lowest_structure_in_r²SCAN+rVV10": "Back bonds broken in the cell: 3. Added atoms that lie beneath a neighbour, other than H on N, O or a halogen: 0. Atoms other than H, N, O, S and halogens that lie over 1.2 Å from the starting places that they best match: 1 Si (up to 1.9 Å). Still whole: 3 of the 8 HCl. New bonds to the starting surface's terminal groups aren't counted, though those can take part. Formed, and still on the surface: 1 H₂O and 1 H₃O⁺.", "reaction_energies_eV (negative is downhill)": [{"reaction": "HCl(g) → HCl(surface, split or whole)", "mean_from_the_starting_surface": {"r²SCAN+rVV10": -0.46, "RPBE": -0.05, "rev-vdW-DF2": -0.41, "HSE06": -0.24}, "methods_on_its_sign": "they agree", "mean_from_6_to_8_in_the_cell": {"r²SCAN+rVV10": -0.3, "RPBE": 0.3, "rev-vdW-DF2": -0.24, "HSE06": 0.06}}], "taking_off_an_atom": {"about": "The energy to take one atom of the surface into the gas, alone or with ligands from within 5 Å. PET-MAD-S ranked up to 12 unlike atoms that have enough within that reach, mostly with only their own and the nearest others, and DFT relaxed what the easiest of those left behind. That had no further search, so each value is an upper bound on its reaction's energy in this cell. A lone atom was taken from a modified site. Bonds and moves are net changes, since a like atom can drop into the hole. Only these products were tried.", "from_this_surface": [{"leaves_as": "SiCl₄(g)", "its_unpaired_electrons_in_r²SCAN+rVV10": 0, "energy_eV": {"r²SCAN+rVV10": 1.85, "RPBE": 0.36, "rev-vdW-DF2": 1.69, "HSE06": 1.03}, "methods_on_the_sign": "they agree", "bonds_cut": {"Si–O": 2, "Cl–H": 2}, "net_bonds_gained_by_the_rest": {"O–H": 1, "Cl–H": 1}, "its_ligands": "It had 2 of its 4 ligands, and took 2 from other atoms.", "atoms_tried": 3, "largest_move_of_the_rest_Å": 3.21}, {"leaves_as": "H₂O(g)", "its_unpaired_electrons_in_r²SCAN+rVV10": 0, "energy_eV": {"r²SCAN+rVV10": 0.89, "RPBE": 0.43, "rev-vdW-DF2": 0.81, "HSE06": 0.67}, "methods_on_the_sign": "they agree", "bonds_cut": {"Si–O": 1, "Cl–H": 1}, "net_bonds_gained_by_the_rest": {"Si–Cl": 1}, "its_ligands": "It had 1 of its 2 ligands, and took 1 from other atoms.", "atoms_tried": 12, "largest_move_of_the_rest_Å": 3.23}]}, "the_modified_layer": {"about": "All in r²SCAN+rVV10, as means over each group. For the surface's own atoms, two numbers are the values before and after the modification. Bonds are judged by distance. A back bond joins two of the starting surface's atoms, other than H and terminal groups, and counts as broken once it's 25% longer or another atom has gone into it. ICOHP (more negative for a stronger covalent bond, and not a bond energy) and the bond order ICOBI come from our DFT code's own, still provisional projection, and compare only between bonds of the same elements. Bader's charges are left out where their basins are in doubt. Löwdin's depend on the projection, and show only trends.", "added_atoms": [{"atoms": "4 Cl, bonded to 1 Si", "height_over_those_Å": 1.02, "Bader_charge_e": -0.78, "Löwdin_charge_e": -0.21, "Cl–Si": {"length_Å": 2.023, "ICOHP_eV": -8.12, "ICOBI": 0.91}}, {"atoms": "3 Cl, bonded to 1 H", "height_over_those_Å": 0.67, "Bader_charge_e": -0.43, "Löwdin_charge_e": -0.23, "Cl–H": {"length_Å": 1.341, "range_Å": [1.31, 1.37], "ICOHP_eV": -7.16, "ICOBI": 0.78}}, {"atoms": "1 Cl, held by hydrogen bonds alone", "Bader_charge_e": -0.67, "Löwdin_charge_e": -0.47}, {"atoms": "5 H, bonded to 1 O", "height_over_those_Å": -0.11, "Bader_charge_e": 0.65, "Löwdin_charge_e": 0.41, "H–O": {"length_Å": 0.998, "range_Å": [0.97, 1.04], "ICOHP_eV": -8.78, "ICOBI": 0.7}}, {"atoms": "3 H, bonded to 1 Cl", "height_over_those_Å": -0.67, "Bader_charge_e": 0.41, "Löwdin_charge_e": 0.25, "H–Cl": {"length_Å": 1.341, "range_Å": [1.31, 1.37], "ICOHP_eV": -7.16, "ICOBI": 0.78}}], "lowest_and_highest_added_atom_over_the_starting_top_Å": [-3.29, 1.77], "mean_distance_to_the_nearest_like_added_atom_Å": {"H": 2.08, "Cl": 3.47}, "the_surface's_atoms": [{"atoms": "1 O, bonded to 1 H of the added atoms", "rise_Å": -0.35, "Bader_charge_e": [-1.68, -1.47], "change_of_Löwdin_charge_e": 0.08, "back_bonds_an_atom": {"before": 2.0, "kept": 1.0, "broken": 1.0}, "kept_back_bonds": {"to": "Si", "length_Å": [1.625, 1.629], "ICOHP_eV": [-8.91, -8.97], "ICOBI": [0.755, 0.766]}}, {"atoms": "2 O, bonded to 2 H of the added atoms", "rise_Å": -0.47, "Bader_charge_e": [-1.56, -1.24], "change_of_Löwdin_charge_e": 0.18, "back_bonds_an_atom": {"before": 1.0, "kept": 0.0, "broken": 1.0}}, {"atoms": "2 Si, bonded to 1 Cl of the added atoms", "rise_Å": -0.1, "Bader_charge_e": [3.35, 3.29], "change_of_Löwdin_charge_e": -0.17, "back_bonds_an_atom": {"before": 3.0, "kept": 2.0, "broken": 1.0}, "kept_back_bonds": {"to": "O", "length_Å": [1.633, 1.615], "ICOHP_eV": [-8.77, -8.81], "ICOBI": [0.735, 0.756]}}, {"atoms": "1 Si, bonded to 2 Cl of the added atoms", "rise_Å": 0.78, "Bader_charge_e": [3.34, 3.22], "change_of_Löwdin_charge_e": -0.33, "back_bonds_an_atom": {"before": 3.0, "kept": 2.0, "broken": 1.0}, "kept_back_bonds": {"to": "O", "length_Å": [1.623, 1.617], "ICOHP_eV": [-8.9, -8.56], "ICOBI": [0.757, 0.755]}}], "broken_back_bonds_in_the_cell": 3, "held_by_hydrogen_bonds_alone": {"H₃O⁺": 1, "H₂O": 1, "HCl": 3, "Cl⁻": 1}}, "levels_eV": {"about": "The edges are the highest filled and lowest empty levels on the mesh, from the vacuum over the top face. The whole slab's are often states of its untreated back, so the upper half's take only levels with a third or more of their weight above about the starting slab's middle, and can jump by 1 eV or more as a level crosses that share. They are a thin slab's, which may be surface states, and aren't the bulk's ionisation energy or electron affinity.", "edges": {"r²SCAN+rVV10": {"before": {"whole_slab": [-8.07, -1.61], "upper_half": [-8.07, -1.61]}, "after": {"whole_slab": [-7.83, -2.56], "upper_half": [-7.83, -2.56]}}, "HSE06": {"before": {"whole_slab": [-9.01, -1.45], "upper_half": [-9.01, -1.45]}, "after": {"whole_slab": [-8.42, -2.35], "upper_half": [-8.42, -2.03]}}}, "rise_of_the_vacuum_level_over_the_held_atoms'_potential": {"r²SCAN+rVV10": 1.06, "RPBE": 1.07, "rev-vdW-DF2": 1.01, "HSE06": 1.06}}, "other_structures": {"others_that_r²SCAN+rVV10_relaxed_to_within_0.01_to_0.2_eV_a_cell": 9, "some_with_other_sites_or_bonds (which needn't be the next lowest)": [{"r²SCAN+rVV10_energy_above_this_one_eV_a_cell": 0.16, "added_atoms": "5 H bonded to 1 O; 4 Cl bonded to 1 H; 4 Cl bonded to 1 Si; 2 H bonded to 1 Cl; 1 H bonded to 2 Cl. Broken bonds of the surface's own: 3."}, {"r²SCAN+rVV10_energy_above_this_one_eV_a_cell": 0.55, "added_atoms": "8 Cl bonded to 1 H; 8 H bonded to 1 Cl. Broken bonds of the surface's own: 0."}]}, "structure": {"about": "Relaxed in r²SCAN+rVV10, in Cartesian Å, and without its 43 deepest atoms.", "cell": [[12.048, 0.0, 0.0], [-0.184, 12.041, 0.0], [0.0, 0.0, 30.0]], "added": ["Cl 6.34 5.46 14.91", "H 7.59 5.01 14.59", "Cl 2.13 8.59 14.14", "Cl 9.33 4.51 14.02", "Cl 9.52 11.69 12.93", "Cl 2.92 5.16 12.87", "H 9.68 0.90 12.45", "Cl 6.62 2.89 12.34", "Cl 1.19 10.98 12.09", "H 5.66 7.08 11.79", "H 6.92 5.97 11.78", "H 2.93 5.68 11.67", "H 7.97 10.53 11.62", "Cl 0.55 3.00 11.26", "H 8.04 10.06 10.16", "H 3.77 5.08 9.85"], "others": ["H 5.81 5.89 12.95", "H 9.56 3.03 12.70", "H 8.71 5.42 12.50", "Si 1.61 9.00 12.25", "O 5.90 6.09 11.98", "O 9.73 2.42 11.92", "O 0.31 8.14 11.83", "O 8.34 5.83 11.64", "O 5.45 8.48 11.37", "H 3.93 3.65 11.34", "H 6.30 9.01 11.27", "O 2.82 8.62 11.23", "O 7.48 10.04 10.95", "H 10.65 11.09 10.89", "Si 10.64 3.01 10.72", "O 4.31 10.74 10.70", "Si 4.20 9.14 10.57", "Si 5.75 2.65 10.53", "O 4.38 3.53 10.49", "O 10.29 7.17 10.47", "Si 11.82 7.64 10.37", "Si 9.33 5.87 10.36", "O 5.47 1.09 10.35", "O 10.21 4.52 10.31", "O 10.43 10.88 9.97", "O 0.62 6.34 9.93", "O 3.20 5.87 9.91", "Si 4.55 11.90 9.61", "O 10.46 2.04 9.44", "O -0.01 8.86 9.33", "O 6.69 3.16 9.31", "O 3.32 0.37 9.06", "O 8.39 5.99 9.05", "Si 1.84 5.87 9.01", "O 4.23 8.78 8.99", "Si 11.51 10.34 8.90", "O 0.73 11.31 8.70", "O 6.63 7.88 8.48", "O 5.51 11.34 8.42", "O 1.64 4.39 8.41", "O 7.68 0.93 8.24", "Si 2.01 0.30 8.12", "O 8.08 10.42 8.11", "O 1.38 1.78 8.02", "Si 7.38 2.50 8.01", "Si 7.93 7.06 7.95", "Si 10.24 2.44 7.88", "Si 5.20 8.23 7.83", "O 1.94 6.95 7.80", "O 8.81 3.21 7.74", "O 9.17 8.07 7.72", "Si 6.96 11.54 7.72", "O 10.68 10.19 7.51", "Si 1.02 3.25 7.46", "O 11.45 3.42 7.41", "Si 9.21 9.61 7.23", "O 4.51 6.88 7.22", "O 10.24 1.12 6.93"]}, "beyond_DFT": {"method": "The RPA is exact exchange and the random-phase approximation's correlation on PBEsol's orbitals, in our DFT code, as single points without spin on the r²SCAN+rVV10 structures, and rSE adds renormalised single excitations. The slabs have one shifted k-point, or 2×2 where that needed a large correction, and 10 Å or more of vacuum, and the response a cutoff of 200 eV, with our DFT code's own corrections for the mesh and that cutoff. A 2×2 mesh moved three such energies by at most 2%, and six with large corrections by 1 to 22% (about 0.02 eV at most). 400 eV moved three on Si(100) by about 1%. These values haven't been checked against measurements.", "k_mesh": "1×1", "reaction": "HCl(g) → HCl(surface, split or whole)", "mean_from_the_starting_surface_eV": {"RPA": -0.26, "RPA+rSE": -0.35}}, "run_times": ["r²SCAN+rVV10 relaxation of the starting surface in our DFT code, with other functionals' single points, 2 runs (101 atoms): 621 to 780 s each on 16 vCPUs (AMD EPYC).", "r²SCAN+rVV10 relaxations of a gas in our DFT code, with other functionals' single points, 3 runs (2 to 5 atoms): 71 to 800 s each on 8 vCPUs (AMD EPYC).", "relaxations with the treatment undone, on the learned potential PET-MAD-S (1.6): 28 s on 16 vCPUs (Intel Xeon 6975P-C).", "HSE06 single points in our DFT code, from r²SCAN+rVV10's states (101 atoms): 789 s on 32 vCPUs (Intel Xeon).", "basin hopping on the learned potentials PET-MAD-XS and PET-MAD-S (1.6), 2 runs (117 atoms): 3,565 to 5,492 s each on 16 vCPUs (AMD EPYC).", "random changes to structures, with no calculation, 2 runs: 7 to 14 s each on 4 vCPUs (AMD EPYC).", "relaxations with a learned potential, and not DFT, 4 runs (117 atoms): 3 to 38 s each on one shared H100.", "r²SCAN+rVV10 relaxations of a coverage's candidates in our DFT code, with other functionals' single points (117 atoms): 7,856 s on 16 vCPUs (AMD EPYC 9755).", "r²SCAN+rVV10 relaxations of the surfaces that products leave behind, in our DFT code, with other functionals' single points, 2 runs (112 to 114 atoms): 503 to 1,728 s each on 16 vCPUs (AMD EPYC, Intel Xeon 6975P-C).", "HSE06 single points in our DFT code, from r²SCAN+rVV10's states (117 atoms): 77 s on one H100.", "the RPA on PBEsol's orbitals, in our DFT code, 3 runs (2 to 117 atoms): 12 to 84 s each on one H100."]}